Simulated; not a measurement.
{"formula": "USCl3", "space_group": "Imma", "property": "Bader charges", "method": {"name": "r²SCAN+rVV10, with Bader's analysis of the density", "program": "our DFT code", "known_error": "In our tests on over 100 crystals, our DFT code's and VASP's mean charges of an element differed by 0.01 e in the median, and by about 0.3 e at most, in perchlorates, where our DFT code's match a calculation with all the electrons."}, "notes": ["Sites are numbered by element in the order of the structure's list, and are given only where an element's atoms differ by 0.05 e or more.", "A Bader charge is not an oxidation state: in a salt it's usually smaller, and in an alloy it also counts how the atoms share the space.", "Our own script averages the atoms' charges, and gives any maximum of the density on a bond between two like atoms of a non-metal or metalloid to those atoms.", "The values leave out spin–orbit coupling.", "The remaining notes are on the crystal's structure and ground state.", "A partly filled 5f shell has several states in r²SCAN, and a calculation can end in one that is up to 0.1 eV per atom above the lowest, with another gap and another ranking of the magnetic orders. In our tests against measurement, r²SCAN bound uranium's fluorides and chlorides too strongly, by 0.06 to 0.24 eV per atom, and most at its highest valences.", "The ground state's moments on uranium are the spins alone, without the orbital moments that spin–orbit coupling brings. The real moments on uranium, and their order, may be quite different, or they may vanish.", "r²SCAN puts the filled 5f levels of uranium too high and the empty ones too low, so the real gap may be much wider than r²SCAN's, as it was by 1.5 to 2 eV in our tests of three dioxides.", "With spin–orbit coupling a gap in r²SCAN+rVV10 is usually too narrow, so it needn't be nearer the real one than the gap without.", "r²SCAN+rVV10 can choose the wrong magnetic order, or give one to a crystal that really has none."], "values": {"mean_charges_e": {"U": 2.36, "S": -0.75, "Cl": -0.54}, "charges_of_unlike_sites_e": {"Cl1": -0.57, "Cl2": -0.52}, "mean_basin_volumes_Å3": {"U": 18.1, "S": 31.1, "Cl": 31.0}}, "structure": {"cell": {"a": 8.015, "b": 8.616, "c": 8.245}, "sites": [["U", "4c", 0.25, 0.25, 0.25], ["S", "4e", 0, 0.25, 0.0582], ["Cl", "4e", 0, 0.25, 0.4665], ["Cl", "8g", 0.25, 0.5389, 0.25]], "relaxed_in": "r²SCAN+rVV10", "starting_structure": "a calculated one from the Alexandria database"}, "ground_state": {"method": "r²SCAN+rVV10", "program": "our DFT code", "energy_above_hull_meV_per_atom": 143, "magnetic_order": "antiferromagnetic"}, "run_times": {"this_property": ["Our DFT code, r²SCAN+rVV10 single point with Bader charges (20 atoms, 96 k-points, spin-polarised): 82 s on 16 vCPUs (Intel Xeon)."]}}